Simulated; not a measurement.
{"formula": "Yb2Au", "space_group": "Pnma", "property": "electric field gradients and quadrupole couplings", "method": {"name": "r²SCAN", "program": "dft", "known_error": "These runs use's own PAW data, which differ from the ground state's."}, "notes": ["The gradients are for atoms at rest. Vzz is the tensor's principal value of largest size. A coupling is the size of eQVzz/h, for the isotope's tabulated quadrupole moment Q (Stone, IAEA, INDC(NDS)-0833, 2021). A site's number counts its element's sites in the structure's order.", "Spin–orbit coupling is left out, which can move the gradients at and beside Yb and Au. In our tests it moved some heavy elements' by next to nothing, and Bi's in Bi₂Se₃ by over half.", "The remaining notes are on the crystal's structure and ground state.", "r²SCAN binds trivalent Yb too weakly, by about 0.6 eV for each Yb atom beyond its usual error, and divalent YbCl₂ by 0.4, in our tests against measurement. It also puts Yb's filled 4f levels too high, which narrows the gap of a compound of divalent Yb or closes it."], "caution": "Some of these results are doubtful; see the notes after them.", "structure": {"cell": {"a": 7.614, "b": 4.522, "c": 9.242}, "sites": [["Yb", "4c", 0.0249, 0.25, 0.1702], ["Yb", "4c", 0.1452, 0.25, 0.5691], ["Au", "4c", 0.2513, 0.25, 0.8803]], "relaxed_in": "r²SCAN", "starting_structure": "a calculated one from the Materials Project"}, "values": {"sites": {"Yb1": {"Vzz_1e21_V_per_m2": null}, "Yb2": {"Vzz_1e21_V_per_m2": null}, "Au": {"Vzz_1e21_V_per_m2": -8.36, "asymmetry": 0.39, "Vzz_axis": "towards a neighbouring Yb", "isotope": "197Au", "quadrupole_coupling_size_MHz": 111, "highest_NQR_line_MHz": 56.7}}}, "ground_state": {"method": "r²SCAN", "program": "dft", "energy_above_hull_meV_per_atom": 0, "magnetic_order": "none"}, "notes_on_the_results": {"notes": ["In 10²¹ V/m², Vzz comes out as +3.78 (asymmetry 0.87) at Yb1 and −7.62 (asymmetry 0.84) at Yb2. That isn't given as a value, since the f shell may be partly filled, and this calculation can't be relied on for which of its orbitals are filled.", "By Löwdin's projections in the DFT code, Au's d orbitals hold 9.57 electrons, and dxy + dx²−y² − (dxz + dyz)/2 − dz² is −0.01, with z along the axis of Vzz. These counts move charge from anions to cations, so they compare only between sites with like neighbours, and to about 0.03 electron. A positive imbalance makes Vzz more positive, but uneven p orbitals, which aren't counted, often outweigh it.", "The gradient at Au is less sure than the known error says. Those of linear gold(I) were 11 to 38% too small, and those of square-planar gold(III) up to 1.9 mm/s off, most of all where the measured one is near zero.", "Where the asymmetry is near 1, Vzz's sign and axis say little.", "The remaining notes are on the crystal's structure and ground state.", "Spin–orbit coupling takes the ground state's density of states at the Fermi level from 0.99 to 2.38 per eV per atom. So large a change may come from a sharp peak, and is then unreliable."]}, "run_times": {"this_property": ["r²SCAN single point with electric field gradients (12 atoms, 600 k-points): 5.1 min on 4 vCPUs (Intel Xeon).", "r²SCAN single point with electric field gradients on a coarser k-mesh as a check (12 atoms, 280 k-points): 2.8 min on 4 vCPUs (Intel Xeon).", "r²SCAN single point (12 atoms, 280 k-points): 37 s on 16 vCPUs (AMD EPYC).", "Together these used 41 vCPU-minutes."]}}